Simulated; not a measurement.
{"formula": "CsCrP2SeS6", "space_group": "C2", "property": "magnetic ground state among collinear orders", "method": {"name": "r²SCAN+rVV10", "program": "dft", "known_error": "On insulators without a U in our tests, it told rightly whether a magnet has a net moment or is an antiferromagnet in 124 of 135, missed measured ordered moments by 0.4 μB on average, and gave an order to 9 of 22 that really have none. Its competing phases and elements may have used any of our builds. Put on one zero, their energies agreed within 0.13 meV per atom in nine of ten, but about one magnetic run in fifty ended in another state."}, "notes": ["The moments are spins alone, and a site's is that within a sphere whose radius is about 0.4 of its atom's shortest bond.", "Without a U, the gap in r²SCAN+rVV10 of a compound with moments on an open d shell can be several times too narrow."], "caution": "Some of these results are doubtful; see the notes after them.", "structure": {"cell": {"a": 8.749, "b": 9.496, "c": 6.854, "beta": 96.82}, "sites": [["Cs", "2a", 0, 0, 0], ["Cr", "2b", 0, 0.6044, 0.5], ["P", "4c", 0.205, 0.2548, 0.577], ["Se", "2b", 0, 0.1069, 0.5], ["S", "4c", 0.1404, 0.4298, 0.7119], ["S", "4c", 0.1556, 0.6335, 0.2333], ["S", "4c", 0.1788, 0.7768, 0.6593]], "relaxed_in": "r²SCAN+rVV10", "starting_structure": "a calculated one from the Open Quantum Materials Database"}, "values": {"magnetic_order": "antiferromagnetic", "kind_of_order_is_decided_in_this_method": true, "net_moment_μB_per_formula_unit": 0.0, "site_moments_μB": {"Cr": [2.72, -2.72]}, "list_of_orders": [{"order": "the ground state's order (spins opposed in all of the Cr–Cr pairs at 6.46 Å and none at 6.85 Å)", "energy_meV_per_magnetic_atom": -7.6}, {"order": "spins opposed in all of the Cr–Cr pairs at 6.46 Å and all at 6.85 Å", "energy_meV_per_magnetic_atom": -7.4}, {"order": "spins opposed in half of the Cr–Cr pairs at 6.46 Å and none at 6.85 Å", "energy_meV_per_magnetic_atom": -4.6}, {"order": "spins opposed in half of the Cr–Cr pairs at 6.46 Å and all at 6.85 Å", "energy_meV_per_magnetic_atom": -4.5}, {"order": "parallel spins", "energy_meV_per_magnetic_atom": 0}]}, "ground_state": {"method": "r²SCAN+rVV10", "program": "dft", "energy_above_hull_meV_per_atom": 1}, "notes_on_the_results": {"notes": ["By their coarse meshes of k-points, the list's energies can be several meV off.", "Spins are opposed in all of the Cr–Cr pairs at 6.46 Å and in none at 6.85 Å. The spins form alternating (010) layers, 4.7 Å apart. With its spins parallel, the net moment is 3.00 μB per formula unit, which counts the spin outside the spheres too.", "This is the lowest state found from seven collinear starts. The list's distances and energies, per Cr, are from rougher runs with fewer k-points, on the structure relaxed from parallel spins. With the full k-points, and relaxed only where that promised a gain, this state lies 7.5 meV per Cr below parallel spins. Relaxing this order promised next to no gain, so its structure is the one to which the parallel start relaxed. The list leaves out further states, from +0.1 up."]}}